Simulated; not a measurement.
{"formula": "HgZn3Te4", "space_group": "Pmn2_1", "property": "band gap", "method": {"name": "HSE06, without phonons or spin–orbit coupling, but for the values that name the coupling", "program": "dft", "known_error": "In our tests on 150 semiconductors to which it gave 1 to 4 eV, HSE06 missed the measured gap by 0.3 eV on average, and was up to about 1 eV too narrow in ionic ones."}, "notes": ["The change that spin–orbit coupling makes to the gap is from HSE06 made self-consistent with it.", "In our tests on 16 gaps under 4 eV, HSE06 with the coupling was 0.2 eV narrower than measured on average, and it can be 1 eV narrower in an ionic crystal."], "values": {"band_gap_eV": 1.65, "gap_type": "direct", "valence_top_at": "Γ", "conduction_bottom_at": "Γ", "least_direct_gap_eV": 1.65, "band_gap_with_spin_orbit_eV": 1.35, "least_direct_gap_with_spin_orbit_eV": 1.35}, "structure": {"cell": {"a": 8.719, "b": 7.549, "c": 7.193}, "sites": [["Hg", "2a", 0, 0.1658, 0], ["Zn", "2a", 0, 0.8273, 0.4953], ["Zn", "4b", 0.2496, 0.335, 0.4935], ["Te", "2a", 0, 0.1617, 0.3906], ["Te", "2a", 0, 0.8155, 0.8617], ["Te", "4b", 0.2388, 0.6594, 0.3604]], "relaxed_in": "r²SCAN+rVV10", "starting_structure": "a calculated one from the Alexandria database"}, "ground_state": {"method": "r²SCAN+rVV10", "program": "dft", "energy_above_hull_meV_per_atom": 9, "band_gap_eV": 1.18, "band_gap_with_spin_orbit_eV": 0.93, "magnetic_order": "none"}, "run_times": {"this_property": ["HSE06 single point with band energies (16 atoms, 36 k-points, bands at 2 k-points): 33 s on 32 vCPUs (AMD EPYC).", "HSE06 single point (16 atoms, 8 k-points): 24 s on 16 vCPUs (Intel Xeon).", "HSE06+SOC single point (16 atoms, 8 k-points): 86 s on 16 vCPUs (AMD EPYC).", "Together these used 47 vCPU-minutes."]}}